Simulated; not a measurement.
{"formula": "MnTeF2", "space_group": "R-3m", "property": "optical response and colour of a metal", "method": {"name": "r²SCAN+U+rVV10 (U = 1.7 eV on Mn)", "program": "dft", "known_error": "In our tests on 21 metals, its reflectance near 633 nm missed the measured one by 4 percentage points in the median, but by 19 to 28 in copper, TiN and AuAl₂, and in an earlier test by 38 in VN."}, "notes": ["The spectrum is that of independent particles, without local fields or spin–orbit coupling. The free electrons' damping isn't calculated, but taken as 0.1 eV. The transitions between bands are smeared by 0.1 eV, and their lifetimes, which would smooth peaks and dips, are left out.", "A reflectance is a flat surface's at normal incidence, and the colour is that of its mirror reflection in daylight. They and ε are means over polarisations. The film is free-standing and has that mean ε, and the sunlight is AM1.5G. The sphere is far smaller than the wavelength, and a value for a range is a mean over photon energy. The dip is the lowest clear local minimum from 390 to 750 nm, and its place is only rough.", "These are the figures of the magnetic order that is given, and can change much with that order. The plasma energy and colour can be far off if the moments are false. Local fields would change ε most for light polarised perpendicular to its layers.", "The lowest plasmon is taken as the first energy at which ε₁ rises through zero with an ε₂ under 2, or under 5 if that zero is sharp. The strongest peak of energy loss can lie far higher.", "The remaining notes are on the crystal's structure and ground state.", "r²SCAN+U+rVV10 can choose the wrong magnetic order, or give one to a crystal that really has none."], "caution": "The crystal's structure or ground state is in some doubt; see the notes after the results.", "structure": {"cell": {"a": 3.231, "c": 27.246}, "sites": [["Mn", "3a", 0, 0, 0], ["Te", "3b", 0, 0, 0.5], ["F", "6c", 0, 0, 0.3698]], "relaxed_in": "r²SCAN+U+rVV10 (U = 1.7 eV on Mn)", "starting_structure": "a calculated one from the Alexandria database"}, "values": {"unscreened_plasma_energy_of_free_electrons_eV": 5.93, "least_unscreened_plasma_energy_over_polarisations_eV": 0.06, "polarisation_of_plasmon_and_onset": "across c", "lowest_plasmon_eV": 4.86, "interband_onset_eV": 2.04, "width_of_clear_window_above_plasmon_eV": 0.54, "reflectance_percent": {"450 nm": 50, "550 nm": 29, "633 nm": 63, "650 nm": 65}, "permittivity_at_633_nm": {"ε1": -2.8, "ε2": 0.67}, "dip_in_reflectance": {"wavelength_nm": 580, "reflectance_percent": 24}, "interband_ε2": {"0.5 eV": 0.0, "0.75 eV": 0.0, "1 eV": 0.0, "1.25 eV": 0.0, "1.5 eV": 0.01, "2 eV": 0.4, "3 eV": 1.9, "5 eV": 0.31}, "plasmonic_quality_−ε1/ε2_at_633_nm": 4.1, "colour_CIELAB": {"L*": 67, "a*": 18, "b*": -16, "C*": 24}, "sunlight_absorbed_by_an_opaque_piece_percent": 42, "daylight_through_a_10_nm_film_percent": 63, "width_of_hyperbolic_range_eV": 2.13, "absorption_of_a_small_sphere_in_water_um2_per_um3": {"400 to 700 nm": 28, "700 to 1350 nm": 0.74}, "mean_interband_ε2_from_800_to_2500_nm": 0.0}, "ground_state": {"method": "r²SCAN+U+rVV10", "program": "dft", "energy_above_hull_meV_per_atom": 252, "magnetic_order": "ferromagnetic", "kind_of_order_is_decided_in_this_method": false}, "notes_on_the_results": {"notes": ["The free electrons' plasma energy is 5.93 eV (7.3 across c and 0.1 along c). The plasmon is given for light polarised across c, where the crystal conducts best. With the transitions between bands, the lowest plasmon lies at 4.86 eV, where that polarisation's ε₁ rises through zero and ε₂, with the free electrons' part, is 0.45. By axis, the lowest plasmons are: 4.86 eV across c and none under 8 eV along c.", "Up to 8 eV, the mean ε₂ of the transitions between bands has local peaks of 7.8 at 2.4 eV, 2.8 at 5.7 eV and 1.9 at 7.6 eV. For light polarised across c, the ε₂ of the transitions between bands first reaches 1 at 2.04 eV. It stays under 1 from the plasmon up to 5.40 eV, which is a clear window of 0.54 eV.", "At 633 nm, by axis, ε is −5.7 + 0.85i across c and 3.1 + 0.32i along c. Depending on the polarisation, it reflects 90% across c and 8% along c, a contrast of 82 points.", "Between 0.5 and 5 eV, a small sphere of it in water absorbs with its most prominent peak at 3.61 eV, where its cross-section for each volume is 174 μm² per μm³ and ε is −3.2 + 1.4i for the polarisation that absorbs most. The sphere's plasmon needs ε₁ near −3.5 and a small ε₂.", "From 2.50 eV to 4.63 eV the crystal is hyperbolic: ε₁ is negative for one polarisation and positive for another, and in both larger in size than ε₂. The loss matters least at 3.64 eV, where ε is −3.1 + 1.3i across c and 3.3 + 0.01i along c. Its lower end is set by the negative ε₁, and just beyond it ε is −8.6 + 8.8i across c. Its upper end is set by the negative ε₁, and just beyond it ε is −0.53 + 0.55i across c. The next widest such range is from 0.30 to 2.06 eV.", "The remaining notes are on the crystal's structure and ground state.", "The magnetic order is undecided, since the lowest states are too close to rank with confidence.", "The crystal comes out as a metal with its U, which suits insulators: a U favours moments, and an order of charges or orbitals that would open a gap can be missed."]}, "run_times": {"this_property": ["r²SCAN+U+rVV10 single point with independent-particle optics (4 atoms, 2,646 k-points, 30 empty bands, k·p interpolation between the k-points, spin-polarised): 4.2 min on 16 vCPUs (AMD EPYC)."]}}